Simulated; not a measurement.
{"compound": "Zr(C16H34N2O2)(OiPr)2", "formula": "C22H48N2O4Zr", "g_per_mol": 495.9, "ligands_with_charges_guessed_from_their_bond_lengths": {"C16H34N2O2": "CN(CCN(C)CC([O-])C(C)(C)C)CC([O-])C(C)(C)C, bound by 2 N and 2 O in the start", "OiPr": "CC(C)[O-], bound by 1 O in the start"}, "crystal": "This packing is hypothetical. The start is the measured structure of Ti(C16H34N2O2)(OiPr)2 (at 120 K, Day et al., 2007, doi:10.1039/b608680b; COD 7052059), with its Ti replaced by Zr. A real crystal of the compound, if there is one, may pack or join in another way, which would probably make it less volatile. As it's used here, it's in P-1 and is made of molecules, with 2 C22H48N2O4Zr in a primitive cell.", "method": "Plane-wave PAW DFT in VASP 6.6.1, at 520 eV, without spin–orbit coupling. rev-vdW-DF2 relaxed the crystal, with its cell and in its starting symmetry unless a mode at Γ proved clearly unstable, and the free molecule. r²SCAN-D4, r²SCAN+rVV10 and, in all but the dearest crystals, PBE0-D4 are single points on those structures. The compound is taken to stay this crystal and to evaporate whole: melting, other crystal forms, the loss of a ligand and decomposition weren't calculated, so a value doesn't show that it can be sublimed. Each molecule is in a cube that keeps it over 9 Å from its images, with a dipole correction. The crystal's k-mesh is 2×2×1 for its energies, in a primitive cell of 8.7×9.9×16.8 Å, and repeats over at least 10.5 Å for its relaxation. PBE0's exact exchange is cut off at 7 Å in both phases. No larger or smaller molecule was tried in the vapour. Its vibrations weren't calculated, so it has no vapour pressure, and the crystal's stability is untested.", "known_errors": ["In a check against measurements, rev-vdW-DF2 met our marks for enthalpies and temperatures, but missed our mark for changes between like compounds. They're mostly halides, carbonyls, cyclopentadienyls and β-diketonates, with no amide or alkoxide. Some vibrations, single points and gases' shapes were redone after its first scores.", "On 69 measured crystals the enthalpy's mean error was 13% in rev-vdW-DF2, 13% in r²SCAN-D4, 19% in r²SCAN+rVV10 and 11% in PBE0-D4, with biases of +8%, +3%, +17% and +3%. Part of that is the measurements', as two of one compound differ by 13% on average, in the 39 that have several. In rev-vdW-DF2 the change between 92 like pairs was off by 14 kJ/mol (81% of its mean size), with the right sign in 40 of the 53 changes of 10 kJ/mol or more.", "On 29, the kelvins at which a measured pressure is reached were off by 8%, 12%, 8% and 12%, in that order of methods, and the pressures by a mean 1.0, 1.6, 1.0 and 1.7 powers of ten. For the 16 metal-organics, hypothetical packings included, log10 of the calculated pressure over the measured one averaged +1.2, +1.9, +0.1 and +2.4, and 9 M(acac)3's entropies of sublimation were 12 to 20% too high, which r²SCAN+rVV10's high enthalpies offset.", "Hypothetical packings were off by 24% in 25 enthalpies and 15% in 6 temperatures, in rev-vdW-DF2. The worst temperature, ZrBr4's, was off by -44%.", "A second DFT program, our DFT code, repeated 44 early crystals' static energies on the same structures. It differed by a mean 1.5% in r²SCAN+rVV10, but was always lower in rev-vdW-DF2: by 4 to 7% for compounds with carbon, and by up to 18% for halides.", "In small crystals, 680 eV (six tested) or finer grids (five) moved the static energies by 0.6% at most. Another 3 Å on the least vacuum and the mesh's least repeat (eleven) moved them by up to 0.3%, or 2% in SbI3. A larger cell for the vibrations moved six crystals' entropies by up to 1.6%, and their lowest optical modes by up to 7%, but in 39 whose first cell had forces of over 0.04 eV/Å it moved the entropy by up to 6%, and in 17 of those a low mode by 10 to 58%. ", "For a random 30 early molecules of over 35 atoms, a longer search of the gas's shapes, from another seed, gained at most 0.6 kJ/mol (0.3% of the static energy). "], "spin": {"net_unpaired_electrons": "0", "about": "No other spin of the crystal's own molecule was calculated."}, "sublimation": [{"change": "Zr(C16H34N2O2)(OiPr)2, crystal → Zr(C16H34N2O2)(OiPr)2, gas", "static_energy_kJ_per_mol": {"rev-vdW-DF2": 138.6, "r²SCAN-D4": 118.8, "r²SCAN+rVV10": 142.9, "PBE0-D4": 109.4, "range": "33.5 kJ/mol, 26% of their mean size"}, "enthalpy_at_298_K_kJ_per_mol_guessed_as_2RT_less": {"rev-vdW-DF2": 133.6, "r²SCAN-D4": 113.9, "r²SCAN+rVV10": 138.0, "PBE0-D4": 104.4, "range": "33.6 kJ/mol, 27% of their mean size"}}], "parts_of_the_first_static_energy_kJ_per_mol": {"parting_the_rigid_molecules_in_rev-vdW-DF2": 146.7, "their_relaxing_in_the_gas_in_rev-vdW-DF2": -8.1, "the_D4_term_of_r²SCAN-D4": 86.5, "the_D4_term_of_PBE0-D4": 132.4}, "in_rev-vdW-DF2": {"mean_bonds_Å": {"relaxed_crystal": {"Zr–O": 2.022, "Zr–N": 2.461}, "gas": {"Zr–O": 2.01, "Zr–N": 2.485}}, "crystal": {"density_g_per_cm3": 1.249, "short_contacts_between_molecules_Å": {"H···H": 2.16, "C···H": 2.82, "O···H": 2.73}, "space_group": "P-1", "hall_symbol": "-P 1", "cell_Å_and_degrees": [8.735, 9.897, 16.785, 91.524, 99.416, 112.316], "fractional_sites": "Zr 0.6034 0.3146 0.2514; O 0.4338 0.2558 0.3239; O 0.5910 0.4806 0.1908; O 0.4848 0.1710 0.1486; O 0.7931 0.4293 0.3466; N 0.6445 0.0838 0.2708; N 0.8761 0.3504 0.2146; C 0.3866 0.4472 0.3936; C 0.3042 0.1931 0.4417; C 0.6159 0.6765 0.1059; C 0.3369 0.4626 0.1026; C 0.1936 0.7727 0.0969; C 0.2193 0.9903 0.0195; C 0.1332 0.9808 0.1548; C 0.2065 0.7574 0.3731; C 0.9115 0.7488 0.3328; C 0.0028 0.6769 0.4678; C 0.4297 0.3118 0.4020; C 0.5281 0.5129 0.1138; C 0.4340 0.0179 0.1429; C 0.9630 0.5115 0.3438; C 0.2436 0.9394 0.1046; C 0.0206 0.6744 0.3784; C 0.6736 0.0573 0.3570; C 0.8687 0.3484 0.1261; C 0.4805 0.9730 0.2278; C 0.9892 0.4975 0.2555; C 0.7864 0.0850 0.2321; C 0.9304 0.2352 0.2484; H 0.4848 0.5344 0.3694; H 0.3738 0.4907 0.4522; H 0.2665 0.4177 0.3508; H 0.1767 0.1546 0.4040; H 0.2992 0.2350 0.5024; H 0.3404 0.0982 0.4484; H 0.5948 0.7405 0.1547; H 0.5687 0.7067 0.0469; H 0.7530 0.7077 0.1120; H 0.2798 0.3436 0.1074; H 0.2824 0.4856 0.0429; H 0.3050 0.5202 0.1504; H 0.0622 0.7163 0.0642; H 0.2023 0.7296 0.1566; H 0.2752 0.7418 0.0628; H 0.2443 0.1082 0.0233; H 0.3074 0.9728 0.9842; H 0.0896 0.9288 0.9863; H 0.1763 0.1010 0.1647; H 0.0009 0.9356 0.1227; H 0.1362 0.9383 0.2148; H 0.2525 0.8707 0.4017; H 0.2255 0.7639 0.3098; H 0.2862 0.7040 0.4048; H 0.7774 0.6875 0.3346; H 0.9228 0.7569 0.2685; H 0.9508 0.8614 0.3616; H 0.8733 0.6075 0.4739; H 0.0907 0.6374 0.5051; H 0.0302 0.7901 0.4921; H 0.5574 0.3451 0.4401; H 0.5563 0.4498 0.0664; H 0.5015 0.9834 0.1005; H 0.0440 0.4668 0.3835; H 0.5722 0.0661 0.3852; H 0.7936 0.1410 0.3889; H 0.6762 0.9469 0.3635; H 0.8296 0.4363 0.1040; H 0.7740 0.2436 0.0957; H 0.9926 0.3658 0.1104; H 0.3873 0.9733 0.2647; H 0.4841 0.8621 0.2253; H 0.9537 0.5774 0.2207; H 0.1222 0.5185 0.2529; H 0.7401 0.0568 0.1664; H 0.8315 0.9999 0.2547; H 0.9732 0.2640 0.3143; H 0.0394 0.2333 0.2233"}, "gas": {"Zr(C16H34N2O2)(OiPr)2": {"search": "The learned potential OrbMol-v2 relaxed 56 shaken starts, with any groups turned, and no other isomer tried. DFT relaxed the shape that it has in the crystal's start, and the potential's lowest. The second ended lower, by 1.0 kJ/mol.", "ligand_atoms_at_bonding_distance": "Zr has 2 N and 4 O", "dipole_D": 3.83, "structure_Å": "Zr 0.171 -0.029 0.067; O 1.245 1.102 1.263; O 0.967 -1.816 -0.051; O 0.845 0.591 -1.774; O -1.332 -0.366 1.432; N -1.138 1.925 -0.717; N -1.855 -0.918 -1.079; C 1.116 2.545 3.184; C 2.133 0.232 3.323; C 2.549 -3.459 0.698; C 2.568 -2.578 -1.679; C 1.978 3.888 -3.229; C 2.792 1.564 -3.698; C 3.040 2.518 -1.403; C -3.641 -3.232 2.287; C -1.140 -3.085 2.545; C -2.620 -1.493 3.775; C 1.914 1.468 2.451; C 1.710 -2.939 -0.467; C 0.744 1.878 -2.319; C -2.410 -1.250 1.306; C 2.143 2.477 -2.647; C -2.447 -2.284 2.471; C -1.787 2.656 0.384; C -1.532 -1.568 -2.359; C -0.093 2.757 -1.362; C -2.360 -1.903 -0.094; C -2.132 1.464 -1.715; C -2.823 0.187 -1.266; H 1.631 2.860 4.106; H 0.121 2.154 3.452; H 0.986 3.432 2.544; H 1.159 -0.193 3.618; H 2.700 0.483 4.233; H 2.689 -0.536 2.763; H 3.273 -2.688 1.008; H 3.104 -4.366 0.411; H 1.907 -3.697 1.559; H 1.944 -2.165 -2.486; H 3.106 -3.461 -2.058; H 3.305 -1.808 -1.397; H 2.948 4.270 -3.585; H 1.597 4.601 -2.480; H 1.284 3.887 -4.087; H 2.183 1.526 -4.617; H 3.793 1.936 -3.969; H 2.889 0.540 -3.310; H 3.114 1.521 -0.943; H 4.053 2.852 -1.683; H 2.663 3.215 -0.636; H -3.753 -3.880 3.170; H -3.516 -3.887 1.410; H -4.582 -2.669 2.164; H -0.998 -3.736 1.667; H -1.147 -3.733 3.437; H -0.275 -2.410 2.609; H -1.791 -0.783 3.907; H -3.563 -0.919 3.765; H -2.645 -2.173 4.641; H 2.904 1.888 2.171; H 0.993 -3.738 -0.764; H 0.216 1.828 -3.303; H -3.372 -0.685 1.396; H -2.499 1.999 0.901; H -2.313 3.558 0.011; H -1.022 2.955 1.112; H -0.792 -2.360 -2.179; H -1.079 -0.839 -3.044; H -2.434 -2.010 -2.826; H 0.543 3.141 -0.549; H -0.551 3.620 -1.886; H -1.643 -2.738 -0.093; H -3.351 -2.293 -0.404; H -1.607 1.285 -2.663; H -2.886 2.256 -1.901; H -3.336 0.360 -0.310; H -3.600 -0.100 -2.005"}}}, "run_times": ["r²SCAN single point on a molecule, to choose its spin, in VASP (77 atoms): 195 s on 32 vCPUs (AMD EPYC).", "rev-vdW-DF2 relaxation of a crystal and its cell in VASP (154 atoms): 2,541 s on 16 vCPUs (AMD EPYC).", "single points on a crystal, up to r²SCAN+rVV10, in VASP (154 atoms): 809 s on 16 vCPUs (AMD EPYC).", "single points on a crystal, up to PBE0, in VASP (154 atoms): 3,186 s on 16 vCPUs (AMD EPYC).", "rev-vdW-DF2 single point on a molecule in its crystal's shape, in VASP (77 atoms): 175 s on 32 vCPUs (Intel Xeon).", "a search of a molecule's shapes, with the learned potential OrbMol-v2 (77 atoms): 401 s on 8 vCPUs (Intel Xeon).", "rev-vdW-DF2 relaxation of a molecule in VASP, 2 runs (77 atoms): 707 to 1,212 s each on 32 vCPUs (AMD EPYC, Intel Xeon).", "single points on a molecule, up to r²SCAN+rVV10, in VASP (77 atoms): 489 s on 32 vCPUs (AMD EPYC).", "single points on a molecule, up to PBE0, in VASP (77 atoms): 1,078 s on 32 vCPUs (AMD EPYC)."]}